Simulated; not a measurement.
{"formula": "InV4Se8", "space_group": "R-3m", "property": "band gap", "method": {"name": "HSE06, without phonons or spin–orbit coupling", "program": "dft", "known_error": "In our tests on 44 magnetic insulators of 3d metals, HSE06 missed the measured gap, mostly an edge of absorption, by 0.7 eV on average, and was usually too wide."}, "notes": ["Whether the gap is direct is judged in the zone of the magnetic cell, which is twice as large as the crystal's primitive cell and folds its bands.", "HSE06 can open a false gap in a magnetic chalcogenide, pnictide or intermetallic compound of V, Cr, Fe, Co or Ni that is really a metal, or make a real gap far too wide: in one of our tests three times the measured one.", "HSE06 with spin–orbit coupling isn't set up here for magnets.", "Spin–orbit coupling, which is left out, may change this gap.", "The remaining notes are on the crystal's structure and ground state.", "Without a U, r²SCAN can turn an insulating sulfide or selenide with moments into a metal, as r²SCAN did GaV₄S₈ in our tests, though most such metals had no gap in HSE06 either.", "r²SCAN can give a metal moments that are too large, or that the real one lacks, and can choose the wrong order."], "caution": "The crystal's structure or ground state is in some doubt; see the notes after the results.", "structure": {"cell": {"a": 7.182, "c": 19.974}, "sites": [["In", "3a", 0, 0, 0], ["V", "3b", 0, 0, 0.5], ["V", "9d", 0.5, 0, 0.5], ["Se", "6c", 0, 0, 0.2404], ["Se", "18h", 0.1673, 0.8327, 0.5741]], "relaxed_in": "r²SCAN", "starting_structure": "a calculated one from the Alexandria database"}, "values": {"band_gap_eV": 0.12, "gap_type": "indirect", "least_direct_gap_eV": 0.31, "band_gap_with_spin_orbit_eV": null}, "ground_state": {"method": "r²SCAN", "program": "dft", "energy_above_hull_meV_per_atom": 94, "band_gap_eV": 0.0, "magnetic_order": "antiferromagnetic"}, "notes_on_the_results": {"notes": ["The remaining notes are on the crystal's structure and ground state.", "The crystal's relaxation moved far from the starting structure.", "The crystal lies 94 meV per atom above another structure of this formula, one built by analogy with a form of GaV₄Se₈, in space group Imm2."]}, "run_times": {"this_property": ["HSE06 single point with band energies, 3 runs (26 atoms, 25 k-points, spin-polarised): from 3.2 min to 4.3 min (both of those: bands at 6 k-points) on 32 vCPUs (Intel Xeon), summing to 11 min.", "PBEsol+U single point, 6 runs (26 atoms, 4 k-points, spin-polarised): 11 to 16 s each on 4 vCPUs (Intel Xeon), summing to 85 s.", "PBEsol+U search for the lowest filling of the orbitals (26 atoms, 4 k-points, spin-polarised, light settings): 7.6 min on 16 vCPUs (Intel Xeon).", "HSE06 single point with band energies (26 atoms, 25 k-points, bands at 5 k-points, spin-polarised): 19 min on 32 vCPUs (Intel Xeon).", "Together these used 18 vCPU-hours."]}}